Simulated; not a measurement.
{"formula": "Na2ThF6", "space_group": "P321", "property": "elastic stiffness", "method": {"name": "r²SCAN, from the stresses under strains of about 1% with the atoms relaxed, at 0 K", "program": "dft", "known_error": "In our tests of r²SCAN on semiconductors and insulators without moments, the bulk modulus was typically 6% from the measured one (167 crystals), and the shear modulus 4%, mostly too high (57)."}, "notes": ["The constants are the independent ones, in Voigt's notation, with x along a and y in the plane of a and b.", "The first three moduli are a polycrystal's, as Hill's means of Reuss's and Voigt's bounds, and they give the sound speeds and the Debye temperature. The hydrostatic bulk modulus is a single crystal's, in the limit of zero pressure. The minimum conductivity is Cahill's estimate of what vibrations alone would carry in the same solid fully disordered, at high temperature, and isn't the crystal's.", "An elastically stable crystal can still have unstable vibrations.", "The values leave out spin–orbit coupling.", "The remaining notes are on the crystal's structure and ground state.", "The gap of a halide in r²SCAN is typically 25 to 35% too narrow, by our tests.", "With spin–orbit coupling a gap in r²SCAN is usually too narrow, so it needn't be nearer the real one than the gap without."], "structure": {"cell": {"a": 5.946, "c": 3.838}, "sites": [["Na", "2d", "1/3", "2/3", 0.4111], ["Th", "1a", 0, 0, 0], ["F", "3e", 0.618, 0, 0], ["F", "3f", 0.2536, 0, 0.5]], "relaxed_in": "r²SCAN", "starting_structure": "a calculated one from the Materials Project"}, "values": {"bulk_modulus_GPa": 57.7, "shear_modulus_GPa": 29.1, "young_modulus_GPa": 74.7, "poisson_ratio": 0.28, "elastically_stable": true, "elastic_constants_GPa": {"C11": 81.8, "C12": 39.2, "C13": 35.3, "C33": 151, "C44": 31.9, "C14": -3.1}, "density_g_per_cm3": 5.54, "hydrostatic_bulk_modulus_GPa": 56.0, "bulk_modulus_bounds_GPa": [56.0, 59.3], "shear_modulus_bounds_GPa": [27.5, 30.7], "universal_anisotropy_index": 0.63, "bulk_over_shear_modulus": 1.98, "young_moduli_along_x_y_z_GPa": [59.9, 59.9, 130], "linear_compressibilities_along_x_y_z_per_TPa": [7.33, 7.33, 3.2], "longitudinal_sound_speed_km_per_s": 4.17, "transverse_sound_speed_km_per_s": 2.29, "mean_sound_speed_km_per_s": 2.56, "debye_temperature_K": 323, "minimum_lattice_thermal_conductivity_W_per_m_K": 0.88}, "ground_state": {"method": "r²SCAN", "program": "dft", "energy_above_hull_meV_per_atom": 0, "magnetic_order": "none"}, "run_times": {"this_property": ["r²SCAN relaxation in a fixed cell for the elastic constants, 4 runs (9 atoms, 180 k-points): from 11 s to 15 s (both of those: 5 steps) on 16 vCPUs (AMD EPYC), summing to 52 s.", "r²SCAN relaxation in a fixed cell for the elastic constants (9 atoms, 180 k-points, 1 step): 10 s on 4 vCPUs (AMD EPYC).", "Together these used 15 vCPU-minutes."]}}